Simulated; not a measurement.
{"formula": "MgV2O6", "space_group": "C2/m", "property": "relaxed structure and ground state", "method": {"name": "PBE0", "program": "dft", "in_general": "The crystal is relaxed with density functional theory in a plane-wave PAW code, using PBE0, a hybrid functional with a quarter of exact exchange, with spin. DFT starts from a learned potential's guess (PET-MAD or PET-OMat) where that lies near the starting structure, and from the starting structure too where the guess goes far. A few collinear magnetic orders are tried wherever a moment survives, and the relaxation keeps the starting symmetry unless such an order lowers it. All this is at 0 K, for perfectly ordered crystals, without zero-point energy, spin–orbit coupling, a Hubbard U or long-range dispersion forces. Here r²SCAN relaxes each crystal first and searches its magnetic orders. PBE0 then relaxes it again on a coarser k-mesh, and its energy is corrected to the usual mesh by the change that r²SCAN shows between the two. In HSE06, where we tested it, that leaves an error of about 2 meV per atom in an insulator, and up to 20 in a metal. Where both functionals give a crystal no moments and a gap of over 0.15 eV, and r²SCAN shows that the coarser mesh displaces its structure, that is corrected in the same way."}, "caution": "Some of these results are doubtful; see the notes after them.", "structure": {"cell": {"a": 9.932, "b": 3.497, "c": 6.933, "beta": 98.64}, "sites": [["Mg", "2a", 0, 0, 0], ["V", "4i", 0.2554, 0, 0.6892], ["O", "4i", 0.1172, 0, 0.7845], ["O", "4i", 0.2286, 0, 0.3937], ["O", "4i", 0.3876, 0, 0.867]], "relaxed_in": "PBE0", "starting_structure": "a measured one from the Crystallography Open Database", "before_relaxation": {"space_group": "C2/m", "cell": {"a": 9.279, "b": 3.502, "c": 6.731, "beta": 111.77}, "sites": [["Mg", "2a", 0, 0, 0], ["V", "4i", 0.1949, 0, 0.6564], ["O", "4i", 0.0393, 0, 0.7236], ["O", "4i", 0.307, 0, 0.4348], ["O", "4i", 0.3483, 0, 0.8867]]}}, "values": {"volume_Å3_per_atom": 13.22, "density_g_per_cm3": 3.1, "band_gap_eV": 5.04, "least_direct_gap_eV": 5.24, "magnetic_order": "none"}, "measured": ["The calculation began from the structure of COD 1522587 (Ng and Calvo, Canadian Journal of Chemistry 50, 3619, 1972)."], "notes_on_the_results": {"notes": ["Relaxed MgV₂O₆: space group C2/m, 9 atoms in the primitive cell, 13.22 Å³ per atom, 3.10 g/cm³", "Neighbours: Mg has 6 O (2 at 2.03 and 4 at 2.20 Å) [MgO₆ octahedron, angles 75 to 105°]. V has 5 O at 1.61 to 2.03 Å [distorted VO₅ square pyramid]. O1 has 1 V at 1.61 Å and 1 Mg at 2.03 Å. O2 has 3 V (2 at 1.85 and 1 at 2.03 Å). O3 has 1 V at 1.66 Å and 2 Mg at 2.20 Å. The shortest V–V distance is 3.14 Å, Mg–V 3.47 Å and Mg–Mg 3.50 Å.", "DFT ends in this structure from the starting structure. From a learned potential's guess it ends in another form, which isn't clearly lower. The other start was tried in r²SCAN alone.", "Formation energy: −2.554 eV per atom, from hcp Mg (space group P6_3/mmc), bcc V (space group Im-3m) and O₂ molecules.", "Magnetism: no moments.", "r²SCAN had relaxed the crystal to 11.24 Å³ per atom.", "Band gap (PBE0): 5.04 eV, indirect, from the zone-boundary point k = (0, 0, 0.5) to the zone-boundary point k = (0.5, 0.5, 0). The least direct gap is 5.24 eV, at the zone-boundary point k = (0.5, 0.5, 0). On this structure r²SCAN's gap is 3.01 eV, and its least direct gap is 3.22 eV. Here k is in the reciprocal axes of the conventional cell."]}, "run_times": {"this_calculation": ["r²SCAN single point, 6 runs (9 atoms): from 4 s (30 k-points) to 9 s (384 k-points) on 4 vCPUs (AMD EPYC), summing to 48 s.", "r²SCAN relaxation, 3 runs (9 atoms): from 6 s (72 k-points, 6 steps) to 10 s (108 k-points, 6 steps) on 4 vCPUs (AMD EPYC), summing to 24 s.", "PBE0 relaxation, 2 runs (9 atoms, 30 k-points): 7 s (2 steps) and 23 s (13 steps) on 16 vCPUs (AMD EPYC).", "r²SCAN single point with band energies, 2 runs (9 atoms, 80 k-points): 5 s (bands at 29 k-points) and 8 s (bands at 153 k-points) on 4 vCPUs (AMD EPYC).", "PBE0 single point with band energies (9 atoms, 48 k-points, bands at 1 k-point): 14 s on 16 vCPUs (Intel Xeon).", "Together these used 17 vCPU-minutes."]}}